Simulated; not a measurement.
{"formula": "Cu6SnO8", "space_group": "Fm-3m", "property": "relaxed structure and formation energy", "method": {"name": "r²SCAN", "program": "dft", "known_error": "On oxides and halides in our tests, it missed measured formation enthalpies by 0.07 eV per atom and volumes by 1% on average. Its competing phases and elements may have used any of our builds. Put on one zero, their energies agreed within 0.13 meV per atom in nine of ten, but about one magnetic run in fifty ended in another state."}, "notes": ["A learned potential took the relaxation's first steps, and DFT finished it. No distortion of lower symmetry was looked for, except any that an order of spins or orbitals brings, so the crystal may be unstable against one.", "The values with spin–orbit coupling rest on a further run, with no atom moved and the spins started along c. All the others leave it out.", "The hull is built from a list of measured and predicted phases of these elements, in the same method. Most of those were relaxed by a learned potential and then loosely by DFT, which in a few left the potential's cell as it was.", "In our tests the cohesive energies of 22 transition metals missed by 0.4 eV per atom on average, and a compound carries its elements' errors in proportion.", "The formation energy is relative to fcc Cu, grey Sn and O₂ molecules.", "Our list of phases has no other structure of this formula, so none was compared.", "The relaxed crystal is itself among the listed phases, one from the Materials Project.", "Its gap is called direct or indirect in the zone of the magnetic cell, which is twice as large as the crystal's primitive cell and folds its bands.", "r²SCAN can choose the wrong magnetic order, or give one to a crystal that really has none."], "caution": "Some of these results are doubtful; see the notes after them.", "structure": {"cell": {"a": 9.144}, "sites": [["Cu", "24d", 0, 0.25, 0.25], ["Sn", "4a", 0, 0, 0], ["O", "32f", 0.1394, 0.1394, 0.1394]], "relaxed_in": "r²SCAN", "before_relaxation": {"source": "a calculated one from the Materials Project", "space_group": "R-3m", "cell": {"a": 6.437, "c": 16.027}, "sites": [["Cu", "9d", 0.5, 0, 0.5], ["Cu", "9e", 0.5, 0, 0], ["Sn", "3a", 0, 0, 0], ["O", "6c", 0, 0, 0.1393], ["O", "18h", 0.1481, 0.8519, 0.7142]]}}, "values": {"formation_energy_eV_per_atom": -0.94, "energy_above_hull_meV_per_atom": 51, "cohesive_energy_eV_per_atom": 4.23, "band_gap_eV": 0.52, "gap_is_direct": true, "least_direct_gap_eV": 0.52, "density_g_per_cm3": 5.46, "volume_Å3_per_atom": 12.74, "magnetic_order": "antiferromagnetic", "kind_of_order_is_decided_in_this_method": true, "net_moment_μB_per_formula_unit": 0.0, "formation_energy_with_spin_orbit_eV_per_atom": -0.938, "band_gap_with_spin_orbit_eV": 0.48, "dimensions_of_bonding": 3, "is_polar": false, "nearest_neighbours_Å": {"Cu–O": 1.92, "Sn–O": 2.21}, "neighbours": {"Cu": "4 O at 1.92 Å [CuO₄ square, angles 83 to 97°]", "Sn": "8 O at 2.21 Å [SnO₈ cube]", "O": "3 Cu at 1.92 Å and 1 Sn at 2.21 Å"}, "shortest_distances_of_other_pairs_Å": {"Cu–Cu": 3.23, "Cu–Sn": 3.23}, "lowest_mixture_of_other_formulas": [{"formula": "CuO", "space_group": "C2/c", "share_of_atoms": 0.8, "formation_energy_eV_per_atom": -0.771, "structure_is_from": "the Materials Project"}, {"formula": "SnO2", "space_group": "P4_2/mnm", "share_of_atoms": 0.2, "formation_energy_eV_per_atom": -1.869, "structure_is_from": "the Materials Project"}], "energy_above_that_mixture_meV_per_atom": 51}, "notes_on_the_results": {"notes": ["The crystal's relaxation began in space group R-3m with 15 atoms in the primitive cell, and ended within 0.03 Å of the higher symmetry of space group Fm-3m.", "Through its 4 O, Cu shares edges with 2 Sn, and corners with 8 Cu (Cu–O–Cu 115°). Through its 8 O, Sn shares edges with 12 Cu.", "In its magnetic order, a distortion shifts atoms by up to 0.08 Å, which is averaged out in the structure that is given.", "Without a U, the gap in r²SCAN of a compound with moments on an open d shell can be several times too narrow."]}, "run_times": {"relaxation_and_ground_state": ["The learned potential PET-MAD, first guess at the structure, which DFT may not use (15 atoms): 15 s on 4 vCPUs (Intel Xeon).", "r²SCAN single point, 15 runs: from 5 s (15 atoms, 5×5×5 k-mesh, light settings) to 60 s (30 atoms, 108 k-points, spin-polarised, light settings) on 4 vCPUs, summing to 6.1 min.", "r²SCAN single point, 6 runs (spin-polarised): from 14 s (30 atoms, 108 k-points, light settings) to 70 s (30 atoms, 256 k-points) on 16 vCPUs, summing to 3.9 min.", "r²SCAN single point (30 atoms, 108 k-points, spin-polarised, light settings): 4 s on one H100 GPU.", "r²SCAN relaxation, 4 runs (spin-polarised): from 15 s (15 atoms, 6×6×6 k-mesh, 6 steps) to 61 s (30 atoms, 60 k-points, 7 steps) on 16 vCPUs (AMD EPYC), summing to 2.1 min.", "r²SCAN relaxation, 2 runs (15 atoms, 6×6×6 k-mesh): 42 s (7 steps) and 47 s (spin-polarised, 5 steps) on 4 vCPUs (Intel Xeon).", "r²SCAN single point with band energies, 3 runs (30 atoms, 256 k-points, spin-polarised): from 99 s (bands at 14 k-points) to 7.2 min (bands at 58 k-points) on 4 vCPUs, summing to 12 min.", "r²SCAN single point with band energies (30 atoms, 36 k-points, bands at 10 k-points, spin-polarised): 13 s on 16 vCPUs (AMD EPYC).", "r²SCAN+SOC single point with band energies (30 atoms, 36 k-points, bands at 10 k-points): 7.5 min on 16 vCPUs (AMD EPYC).", "Together these used 5.0 vCPU-hours and 4 s of an H100."]}}